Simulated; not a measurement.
{"formula": "Sr2AmTaO6", "space_group": "P2_1/c", "property": "electric field gradients and quadrupole couplings", "method": {"name": "r²SCAN", "program": "dft", "known_error": "In our tests on 74 crystals, none a known magnet or with a U, 83 quadrupole couplings lay typically 10% from the measured ones, but small ones can be far off, and in four salts with nearly degenerate d orbitals Fe's Mössbauer splittings were mostly 1.6 to 3 times too large."}, "notes": ["The gradients are for atoms at rest. Vzz is the tensor's principal value of largest size. A coupling is the size of eQVzz/h, for the isotope's tabulated quadrupole moment Q (Stone, IAEA, INDC(NDS)-0833, 2021). A site's number counts its element's sites in the structure's order.", "Spin–orbit coupling is left out, which can move the gradients at and beside Am and Ta. In our tests it moved some heavy elements' by next to nothing, and Bi's in Bi₂Se₃ by over half.", "The gradients are those of the magnetic state, whose order, uneven filling of the orbitals or slight distortion can give a site a gradient or an asymmetry that the structure's symmetry forbids. Where it makes a site's atoms differ, the largest is given. An NQR line leaves out the hyperfine field of that order, which would split it.", "The remaining notes are on the crystal's structure and ground state.", "Rough estimates, from structures that learned potentials relaxed, put some other structures of this formula higher, and DFT didn't calculate them.", "Nearly all the compounds of Am from which the hull is built are copies of like elements' compounds, so a missing competing phase is likelier than usual.", "A partly filled 5f shell has several states in r²SCAN, and a calculation can end in one that is up to 0.1 eV per atom above the lowest, with another gap and another ranking of the magnetic orders. In our tests against measurement, r²SCAN bound trivalent americium too weakly, by about 0.8 eV for each Am atom, and tetravalent by 0.4. So it can make americium divalent where it really isn't.", "The ground state's moments on americium are the spins alone, without the orbital moments that spin–orbit coupling brings. In trivalent americium, the usual kind, the orbital moment cancels the spin, so americium may really have no moment.", "r²SCAN puts the filled 5f levels of americium too high and the empty ones too low, so the real gap may be much wider than r²SCAN's, as it was by 1.5 to 2 eV in our tests of three dioxides.", "The ground state's two gaps alone don't show whether spin–orbit coupling has inverted the bands.", "With spin–orbit coupling a gap in r²SCAN is usually too narrow, unless the bands are inverted, so it needn't be nearer the real one than the gap without.", "r²SCAN can choose the wrong magnetic order, or give one to a crystal that really has none."], "caution": "Some of these results are doubtful; see the notes after them.", "values": {"sites": {"Sr": {"Vzz_1e21_V_per_m2": -5.26, "asymmetry": 0.2, "isotope": "87Sr", "quadrupole_coupling_size_MHz": 38.8, "highest_NQR_line_MHz": 6.44}, "Am": {"Vzz_1e21_V_per_m2": null}, "Ta": {"Vzz_1e21_V_per_m2": 4.29, "asymmetry": 0.69, "isotope": "181Ta", "quadrupole_coupling_size_MHz": 329, "highest_NQR_line_MHz": 67.0}, "O1": {"Vzz_1e21_V_per_m2": -0.75, "asymmetry": 0.91, "Vzz_axis": "at 87° to its shortest bond (to Ta)", "isotope": "17O", "quadrupole_coupling_size_MHz": 0.467, "highest_NQR_line_MHz": 0.125}, "O2": {"Vzz_1e21_V_per_m2": 0.83, "asymmetry": 0.24, "Vzz_axis": "at 82° to its shortest bond (to Ta)", "isotope": "17O", "quadrupole_coupling_size_MHz": 0.514, "highest_NQR_line_MHz": 0.153}, "O3": {"Vzz_1e21_V_per_m2": -1.24, "asymmetry": 0.3, "Vzz_axis": "at 87° to its shortest bond (to Ta)", "isotope": "17O", "quadrupole_coupling_size_MHz": 0.769, "highest_NQR_line_MHz": 0.227}}}, "structure": {"cell": {"a": 5.879, "b": 5.986, "c": 10.159, "beta": 125.04}, "sites": [["Sr", "4e", 0.2593, 0.0419, 0.7485], ["Am", "2a", 0, 0, 0], ["Ta", "2d", 0.5, 0, 0.5], ["O", "4e", 0.1772, 0.0383, 0.2704], ["O", "4e", 0.2718, 0.6911, 0.0436], ["O", "4e", 0.3718, 0.2292, 0.0567]], "relaxed_in": "r²SCAN", "starting_structure": "a guess, made by putting other elements into another crystal's structure, with its cell estimated from like compounds, by learned potentials and a fit to DFT's volumes"}, "ground_state": {"method": "r²SCAN", "program": "dft", "energy_above_hull_meV_per_atom": 4, "magnetic_order": "ferromagnetic", "kind_of_order_is_decided_in_this_method": false}, "notes_on_the_results": {"notes": ["In 10²¹ V/m², Vzz comes out as +17.1 (asymmetry 0.33) at Am. That isn't given as a value, since the f shell may be partly filled, and this calculation can't be relied on for which of its orbitals are filled.", "By Löwdin's projections, O1's p orbital along the axis of Vzz holds 1.67 electrons, and the two across it 1.64 each on average; O2's p orbital along the axis of Vzz holds 1.65 electrons, and the two across it 1.65 each on average; O3's p orbital along the axis of Vzz holds 1.68 electrons, and the two across it 1.64 each on average. These counts move charge from anions to cations, so they compare only between sites with like neighbours, and to about 0.03 electron. In our tests an imbalance of under 0.2 electron followed the gradient poorly.", "Where the asymmetry is near 1, Vzz's sign and axis say little.", "The remaining notes are on the crystal's structure and ground state.", "The magnetic order is undecided, since the lowest states are too close to rank with confidence.", "The gap depends on the order: in r²SCAN and on the same k-points, another state, with opposed spins and no net moment, has a gap that is 0.07 eV wider."]}, "run_times": {"this_property": ["r²SCAN single point with electric field gradients (20 atoms, 140 k-points, spin-polarised): 69 s on 16 vCPUs (Intel Xeon).", "r²SCAN single point (20 atoms, 140 k-points, spin-polarised): 38 s on 16 vCPUs (AMD EPYC).", "Together these used 29 vCPU-minutes."]}}